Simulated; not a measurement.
{"material": "amorphous La₀.₇B₀.₃O₁.₅ on Si", "family": "amorphous insulators on silicon, germanium and other cubic channels", "design": {"channel": "Si", "host": "La", "guest": "B", "share": 0.3, "nitrogen": 0}, "what": "one periodic stack of amorphous La₀.₇B₀.₃O₁.₅ and Si(001), with two interfaces", "formula": "La31B13O82Si88", "method": "A stack is periodic, with two abrupt interfaces on Si(001), and has no native oxide, interlayer, hydrogen or fixed charge. The insulator has just enough extra anions to take the electrons of the faces' cut bonds. The insulator was melted and quenched between the faces by the learned potential PET-MAD, with every mass set to 25 u, under restraints that keep the channel whole, its back bonds free of anions, the anions apart and the film unpolarised. Then r²SCAN relaxed it for up to about eight steps at one k-point, with the channel's inner planes held, and lined up the two sides by the potentials at their atoms. The insulator's edges are medians over 6 cells of the glass alone, which PET-MAD quenched and r²SCAN relaxed. They are from PBE0 with 1/ε∞ of exact exchange, in one snapshot of PET-MAD's zero-point and 300 K vibrations. The channel's edges are HSE06's at r²SCAN's lattice, with the valence edge raised as spin–orbit coupling raises r²SCAN's. The code is our DFT code, but for the channel's lattice and spin–orbit shift and the glass's ε∞, which are VASP's.", "check_against_measurements": {"summary": "This method failed its check, against internal photoemission from one group on 12 channels and photoemission from seven groups on silicon. Between channels, a change in the insulator's conduction edge over the channel's valence edge was 0.68 eV off (root mean square), where 0.5 was allowed and predicting no change gives 0.70. A change of insulator was 0.69 eV off for electrons, against 0.64, and 0.87 for holes, against 0.92. Without silica, both were about twice as far off as predicting no change. Against internal photoemission, the conduction edges of insulators other than silica lay 0.5 eV too low on silicon, on average, and 0.5 eV too high on germanium. Barriers for holes were 0.7 eV too high on average, and Al₂O₃'s and HfO₂'s on silicon 0.9 to 2.3 eV too high. Nine of the alloy channels weren't compared, SiGe among them. The channel's gap, which the barrier for electrons subtracts, is unchecked, as are the density, the permittivity and the bonds.", "properties": {}}, "caveats": ["The potential feels no long-range field, and it sets where the ions near the interface end up, and so the interface's dipole. Melting eight pairs again in r²SCAN moved their mean barriers by up to 0.7 eV, and the standard errors leave that out.", "A stack has a gap if r²SCAN gives it over 0.3 eV at its one k-point. The others are averaged in, and the mean is unsound if they are the majority.", "By our own rule, a cell is partly crystallised if its cations' strongest Bragg peak is over half a perfect crystal's. Glassy ones have 0.15 to 0.4 of it, and some lie between.", "The hybrid's gaps of these glasses can miss those of real films by about 2 eV either way. Silica's is 9.9 eV against a measured 8.9 (Afanas'ev and Stesmans, 2000)."], "against_photoemission": "This very pair wasn't compared. In the check's AlLaO₃ on Si, the insulator's conduction edge over the channel's valence edge is within 0.1 eV of one group's measured value, and the barrier for holes is 0.36 eV above what follows from that group's gap of the insulator. In the check's LaLuO₃ on Si, the insulator's conduction edge over the channel's valence edge is 0.12 eV below one group's measured value, and the barrier for holes is 0.21 eV above what follows from that group's gap of the insulator. In the check's LaScO₃ on Si, the insulator's conduction edge over the channel's valence edge is 0.18 eV below one group's measured value, and the barrier for holes is within 0.1 eV of what follows from that group's gap of the insulator. This design may miss by another amount.", "this_stack": {"electron_barrier_ev": 2.204, "hole_barrier_ev": 2.683, "r2scan_gap_at_one_k_point_ev": 1.416}, "mean_of_all_stacks": {"electron_barrier_ev": 2.411, "hole_barrier_ev": 2.474, "percent_with_a_gap": 70.0}, "partly_crystallised": false, "strongest_bragg_peak_of_the_cations": 0.202, "mean_atom_of_the_channel_faces": {"bonds_to_insulator_anions": 1.938, "bonds_to_insulator_cations": 0.0, "bonds_along_the_face": 0.125, "share_with_under_four_bonds": 0.0}, "largest_force_left_ev_angstrom": 0.116, "quench_ps": 14.1, "structure_from_learned_potential": {"lattice_angstrom": [[10.88, 0.0, 0.0], [0.0, 10.88, 0.0], [0.0, 0.0, 31.277]], "sites_fractional": [["Si", 0.988, 0.9815, 0.4335], ["Si", 0.28, 0.2739, 0.4357], ["Si", 0.0494, 0.5378, 0.4331], ["Si", 0.2057, 0.7057, 0.4351], ["Si", 0.5229, 0.0223, 0.4339], ["Si", 0.7337, 0.2253, 0.433], ["Si", 0.4854, 0.4834, 0.4385], ["Si", 0.8053, 0.7552, 0.4429], ["Si", 0.1346, 0.3779, 0.3926], ["Si", 0.3792, 0.1299, 0.3921], ["Si", 0.128, 0.8686, 0.3915], ["Si", 0.3733, 0.6239, 0.395], ["Si", 0.6256, 0.3758, 0.3931], ["Si", 0.8804, 0.1245, 0.3907], ["Si", 0.614, 0.8782, 0.3898], ["Si", 0.8901, 0.6234, 0.3918], ["Si", 0.0041, 0.2544, 0.3489], ["Si", 0.2525, 0.0007, 0.3493], ["Si", 0.0019, 0.752, 0.3464], ["Si", 0.2543, 0.5023, 0.3479], ["Si", 0.5026, 0.2528, 0.3477], ["Si", 0.7526, 0.9985, 0.3479], ["Si", 0.4936, 0.748, 0.3482], ["Si", 0.7526, 0.5016, 0.3498], ["Si", 0.125, 0.125, 0.3044], ["Si", 0.375, 0.375, 0.3044], ["Si", 0.125, 0.625, 0.3044], ["Si", 0.375, 0.875, 0.3044], ["Si", 0.625, 0.125, 0.3044], ["Si", 0.875, 0.375, 0.3044], ["Si", 0.625, 0.625, 0.3044], ["Si", 0.875, 0.875, 0.3044], ["Si", 0.0, 0.0, 0.2609], ["Si", 0.25, 0.25, 0.2609], ["Si", 0.0, 0.5, 0.2609], ["Si", 0.25, 0.75, 0.2609], ["Si", 0.5, 0.0, 0.2609], ["Si", 0.75, 0.25, 0.2609], ["Si", 0.5, 0.5, 0.2609], ["Si", 0.75, 0.75, 0.2609], ["Si", 0.125, 0.375, 0.2174], ["Si", 0.375, 0.125, 0.2174], ["Si", 0.125, 0.875, 0.2174], ["Si", 0.375, 0.625, 0.2174], ["Si", 0.625, 0.375, 0.2174], ["Si", 0.875, 0.125, 0.2174], ["Si", 0.625, 0.875, 0.2174], ["Si", 0.875, 0.625, 0.2174], ["Si", 0.0, 0.25, 0.1739], ["Si", 0.25, 0.0, 0.1739], ["Si", 0.0, 0.75, 0.1739], ["Si", 0.25, 0.5, 0.1739], ["Si", 0.5, 0.25, 0.1739], ["Si", 0.75, 0.0, 0.1739], ["Si", 0.5, 0.75, 0.1739], ["Si", 0.75, 0.5, 0.1739], ["Si", 0.125, 0.125, 0.1304], ["Si", 0.375, 0.375, 0.1304], ["Si", 0.125, 0.625, 0.1304], ["Si", 0.375, 0.875, 0.1304], ["Si", 0.625, 0.125, 0.1304], ["Si", 0.875, 0.375, 0.1304], ["Si", 0.625, 0.625, 0.1304], ["Si", 0.875, 0.875, 0.1304], ["Si", 0.002, 0.996, 0.0861], ["Si", 0.2513, 0.2511, 0.0856], ["Si", 0.9998, 0.4962, 0.0872], ["Si", 0.2566, 0.7474, 0.086], ["Si", 0.4975, 0.0001, 0.0851], ["Si", 0.7562, 0.247, 0.0852], ["Si", 0.5048, 0.4931, 0.0857], ["Si", 0.7478, 0.7543, 0.0865], ["Si", 0.1162, 0.366, 0.0419], ["Si", 0.3791, 0.1321, 0.04], ["Si", 0.1366, 0.879, 0.0428], ["Si", 0.3781, 0.6143, 0.0418], ["Si", 0.6383, 0.3759, 0.0403], ["Si", 0.8786, 0.1165, 0.0404], ["Si", 0.6184, 0.8713, 0.0403], ["Si", 0.8786, 0.6288, 0.0458], ["Si", 0.017, 0.2191, 0.994], ["Si", 0.2372, 0.0248, 0.9963], ["Si", 0.0267, 0.7303, 0.0047], ["Si", 0.2277, 0.5069, 0.001], ["Si", 0.531, 0.2348, 0.9964], ["Si", 0.7329, 0.0109, 0.9974], ["Si", 0.5194, 0.715, 0.9964], ["Si", 0.7459, 0.5291, 0.9984], ["B", 0.2187, 0.3383, 0.8169], ["B", 0.7575, 0.6701, 0.6984], ["O", 0.2344, 0.5752, 0.7349], ["O", 0.8532, 0.4018, 0.7775], ["O", 0.7377, 0.2218, 0.846], ["O", 0.9239, 0.9835, 0.6157], ["O", 0.1787, 0.8197, 0.8057], ["O", 0.5415, 0.4084, 0.7352], ["O", 0.3023, 0.9642, 0.9551], ["O", 0.0692, 0.4831, 0.6314], ["La", 0.3129, 0.9805, 0.8307], ["La", 0.3724, 0.3824, 0.8947], ["O", 0.7726, 0.5991, 0.796], ["La", 0.0191, 0.9054, 0.7661], ["O", 0.6812, 0.5903, 0.5586], ["O", 0.5358, 0.2599, 0.5528], ["La", 0.0248, 0.4757, 0.9207], ["O", 0.8906, 0.4007, 0.8739], ["O", 0.1647, 0.8975, 0.5645], ["O", 0.4564, 0.7485, 0.7205], ["O", 0.6124, 0.9965, 0.7209], ["B", 0.6553, 0.1032, 0.7354], ["O", 0.2325, 0.4423, 0.5483], ["O", 0.5765, 0.4441, 0.8708], ["O", 0.7979, 0.7084, 0.4915], ["O", 0.0732, 0.6488, 0.8817], ["O", 0.1984, 0.7951, 0.7143], ["La", 0.9968, 0.4323, 0.7113], ["O", 0.9863, 0.5759, 0.7761], ["O", 0.2375, 0.6338, 0.6297], ["O", 0.2285, 0.7569, 0.4841], ["La", 0.1918, 0.6537, 0.5552], ["O", 0.1448, 0.3332, 0.7812], ["O", 0.3268, 0.3246, 0.6027], ["O", 0.8796, 0.3969, 0.5579], ["O", 0.8868, 0.0958, 0.7719], ["O", 0.9759, 0.1764, 0.7074], ["B", 0.2278, 0.3429, 0.5768], ["O", 0.4523, 0.6758, 0.7948], ["O", 0.3336, 0.5845, 0.876], ["La", 0.3419, 0.3454, 0.7304], ["La", 0.3908, 0.9633, 0.7053], ["O", 0.6633, 0.7832, 0.4286], ["O", 0.1301, 0.1239, 0.9815], ["O", 0.9997, 0.4928, 0.4801], ["O", 0.8511, 0.3576, 0.6539], ["La", 0.7785, 0.491, 0.5028], ["O", 0.2234, 0.2044, 0.4769], ["O", 0.7618, 0.9513, 0.9513], ["La", 0.8739, 0.8281, 0.8995], ["O", 0.9087, 0.0161, 0.86], ["O", 0.1038, 0.0724, 0.8327], ["O", 0.7947, 0.2759, 0.477], ["La", 0.4731, 0.4562, 0.5626], ["O", 0.9838, 0.7789, 0.9587], ["O", 0.0438, 0.0199, 0.4798], ["La", 0.9243, 0.9042, 0.5466], ["O", 0.8217, 0.5639, 0.6952], ["La", 0.6337, 0.3757, 0.8008], ["B", 0.4499, 0.7662, 0.7643], ["B", 0.1364, 0.5766, 0.646], ["O", 0.7406, 0.7339, 0.7363], ["O", 0.9858, 0.7172, 0.587], ["B", 0.1106, 0.1669, 0.7109], ["O", 0.548, 0.5353, 0.482], ["O", 0.1663, 0.3576, 0.857], ["O", 0.4455, 0.1973, 0.6858], ["La", 0.0665, 0.853, 0.6495], ["O", 0.8121, 0.4926, 0.9538], ["O", 0.4178, 0.6802, 0.565], ["La", 0.1944, 0.6203, 0.8158], ["La", 0.6872, 0.0195, 0.8254], ["O", 0.5025, 0.2901, 0.9492], ["O", 0.908, 0.1337, 0.5468], ["O", 0.2511, 0.9806, 0.6301], ["O", 0.1295, 0.6225, 0.9877], ["O", 0.4715, 0.9499, 0.4756], ["La", 0.6422, 0.336, 0.6746], ["B", 0.7804, 0.7209, 0.7781], ["O", 0.4364, 0.8906, 0.777], ["La", 0.8439, 0.5527, 0.6125], ["B", 0.8758, 0.5264, 0.7852], ["La", 0.2608, 0.9837, 0.4952], ["O", 0.5081, 0.9044, 0.6449], ["O", 0.7634, 0.1477, 0.7114], ["La", 0.9538, 0.2096, 0.6165], ["O", 0.6314, 0.1209, 0.4506], ["O", 0.673, 0.1393, 0.6186], ["B", 0.2553, 0.9613, 0.5871], ["O", 0.6306, 0.1217, 0.9825], ["O", 0.1318, 0.2592, 0.574], ["La", 0.694, 0.1368, 0.5397], ["O", 0.9558, 0.272, 0.9511], ["O", 0.5031, 0.0651, 0.8624], ["O", 0.1595, 0.2688, 0.6924], ["O", 0.7103, 0.9181, 0.5479], ["La", 0.2223, 0.7661, 0.9211], ["O", 0.3766, 0.8419, 0.8776], ["O", 0.3461, 0.3342, 0.8122], ["O", 0.2511, 0.4502, 0.9537], ["La", 0.4449, 0.142, 0.6133], ["La", 0.728, 0.9493, 0.657], ["La", 0.5194, 0.9592, 0.9245], ["B", 0.8772, 0.1354, 0.7317], ["La", 0.4818, 0.6874, 0.6486], ["O", 0.8741, 0.8881, 0.4458], ["La", 0.9593, 0.2498, 0.8285], ["O", 0.9291, 0.8972, 0.7003], ["O", 0.6336, 0.6221, 0.9843], ["O", 0.5562, 0.4846, 0.6325], ["La", 0.5832, 0.7611, 0.5247], ["La", 0.0252, 0.2767, 0.5089], ["O", 0.7088, 0.7194, 0.6609], ["B", 0.1846, 0.6715, 0.7138], ["O", 0.6166, 0.1684, 0.7689], ["O", 0.0876, 0.9188, 0.8881], ["O", 0.4637, 0.7517, 0.9502], ["O", 0.1648, 0.0667, 0.7273], ["B", 0.0367, 0.0034, 0.8617], ["O", 0.8232, 0.8169, 0.8004], ["O", 0.087, 0.6326, 0.6841], ["O", 0.3817, 0.3775, 0.4511], ["La", 0.5232, 0.6743, 0.8652], ["O", 0.6587, 0.8491, 0.8769], ["O", 0.349, 0.0089, 0.562], ["La", 0.7283, 0.3222, 0.9124]]}, "structure_after_r2scan": {"lattice_angstrom": [[10.88, 0.0, 0.0], [0.0, 10.88, 0.0], [0.0, 0.0, 31.277]], "sites_fractional": [["Si", 0.986, 0.9855, 0.4333], ["Si", 0.2782, 0.2773, 0.4363], ["Si", 0.0436, 0.5394, 0.4338], ["Si", 0.1987, 0.7082, 0.4355], ["Si", 0.5178, 0.0253, 0.4342], ["Si", 0.7281, 0.227, 0.4327], ["Si", 0.4815, 0.4851, 0.4383], ["Si", 0.804, 0.7583, 0.444], ["Si", 0.1311, 0.3797, 0.3931], ["Si", 0.3759, 0.1333, 0.392], ["Si", 0.1258, 0.8719, 0.3914], ["Si", 0.369, 0.6261, 0.3956], ["Si", 0.6222, 0.3779, 0.3929], ["Si", 0.8752, 0.1253, 0.3907], ["Si", 0.6104, 0.8815, 0.3902], ["Si", 0.886, 0.6259, 0.392], ["Si", 0.0029, 0.2535, 0.349], ["Si", 0.2523, 0.0011, 0.349], ["Si", 0.0008, 0.7525, 0.3465], ["Si", 0.2532, 0.5018, 0.348], ["Si", 0.5022, 0.2528, 0.3474], ["Si", 0.7503, 0.9968, 0.3479], ["Si", 0.4931, 0.7474, 0.3485], ["Si", 0.7517, 0.5017, 0.3497], ["Si", 0.125, 0.125, 0.3044], ["Si", 0.375, 0.375, 0.3044], ["Si", 0.125, 0.625, 0.3044], ["Si", 0.375, 0.875, 0.3044], ["Si", 0.625, 0.125, 0.3044], ["Si", 0.875, 0.375, 0.3044], ["Si", 0.625, 0.625, 0.3044], ["Si", 0.875, 0.875, 0.3044], ["Si", 0.0, 0.0, 0.2609], ["Si", 0.25, 0.25, 0.2609], ["Si", 0.0, 0.5, 0.2609], ["Si", 0.25, 0.75, 0.2609], ["Si", 0.5, 0.0, 0.2609], ["Si", 0.75, 0.25, 0.2609], ["Si", 0.5, 0.5, 0.2609], ["Si", 0.75, 0.75, 0.2609], ["Si", 0.125, 0.375, 0.2174], ["Si", 0.375, 0.125, 0.2174], ["Si", 0.125, 0.875, 0.2174], ["Si", 0.375, 0.625, 0.2174], ["Si", 0.625, 0.375, 0.2174], ["Si", 0.875, 0.125, 0.2174], ["Si", 0.625, 0.875, 0.2174], ["Si", 0.875, 0.625, 0.2174], ["Si", 0.0, 0.25, 0.1739], ["Si", 0.25, 0.0, 0.1739], ["Si", 0.0, 0.75, 0.1739], ["Si", 0.25, 0.5, 0.1739], ["Si", 0.5, 0.25, 0.1739], ["Si", 0.75, 0.0, 0.1739], ["Si", 0.5, 0.75, 0.1739], ["Si", 0.75, 0.5, 0.1739], ["Si", 0.125, 0.125, 0.1304], ["Si", 0.375, 0.375, 0.1304], ["Si", 0.125, 0.625, 0.1304], ["Si", 0.375, 0.875, 0.1304], ["Si", 0.625, 0.125, 0.1304], ["Si", 0.875, 0.375, 0.1304], ["Si", 0.625, 0.625, 0.1304], ["Si", 0.875, 0.875, 0.1304], ["Si", 0.9996, 0.9979, 0.0866], ["Si", 0.2496, 0.2524, 0.0864], ["Si", 0.9986, 0.4973, 0.088], ["Si", 0.2543, 0.7488, 0.0865], ["Si", 0.4962, 0.0016, 0.0856], ["Si", 0.7542, 0.248, 0.0857], ["Si", 0.5028, 0.495, 0.0861], ["Si", 0.7454, 0.7561, 0.0871], ["Si", 0.1136, 0.3672, 0.0432], ["Si", 0.3759, 0.133, 0.0412], ["Si", 0.133, 0.8798, 0.0439], ["Si", 0.3742, 0.6157, 0.0427], ["Si", 0.6346, 0.3764, 0.0413], ["Si", 0.8745, 0.1179, 0.041], ["Si", 0.6155, 0.8733, 0.0409], ["Si", 0.8751, 0.6287, 0.0475], ["Si", 0.0135, 0.2222, 0.996], ["Si", 0.2328, 0.0261, 0.9983], ["Si", 0.0203, 0.7321, 0.0065], ["Si", 0.2224, 0.5093, 0.0025], ["Si", 0.5247, 0.2375, 0.9975], ["Si", 0.7272, 0.0139, 0.998], ["Si", 0.5142, 0.7178, 0.9979], ["Si", 0.7411, 0.5306, 0.0006], ["B", 0.2037, 0.3484, 0.8168], ["B", 0.7348, 0.678, 0.6976], ["O", 0.2001, 0.5743, 0.7336], ["O", 0.8353, 0.41, 0.7786], ["O", 0.7258, 0.2262, 0.8486], ["O", 0.9094, 0.9945, 0.6158], ["O", 0.151, 0.8299, 0.8109], ["O", 0.5273, 0.4106, 0.736], ["O", 0.2968, 0.966, 0.9569], ["O", 0.0559, 0.4902, 0.6295], ["La", 0.2979, 0.9878, 0.8326], ["La", 0.3613, 0.3908, 0.8949], ["O", 0.749, 0.607, 0.7957], ["La", 0.998, 0.9121, 0.7663], ["O", 0.6693, 0.5987, 0.559], ["O", 0.5293, 0.2713, 0.5535], ["La", 0.0169, 0.4795, 0.9219], ["O", 0.8809, 0.4044, 0.8756], ["O", 0.1524, 0.9038, 0.5651], ["O", 0.4225, 0.7577, 0.7182], ["O", 0.5957, 0.0059, 0.7216], ["B", 0.6346, 0.1124, 0.7373], ["O", 0.2238, 0.4554, 0.5482], ["O", 0.5616, 0.4521, 0.8709], ["O", 0.7941, 0.7104, 0.4925], ["O", 0.0538, 0.6581, 0.8836], ["O", 0.1599, 0.7974, 0.7199], ["La", 0.9802, 0.4418, 0.7121], ["O", 0.9633, 0.5877, 0.7768], ["O", 0.2212, 0.6452, 0.6309], ["O", 0.219, 0.7616, 0.4846], ["La", 0.1797, 0.6633, 0.5558], ["O", 0.1265, 0.3415, 0.7821], ["O", 0.3123, 0.3307, 0.6015], ["O", 0.8598, 0.3973, 0.5605], ["O", 0.8671, 0.1041, 0.7735], ["O", 0.9546, 0.1902, 0.7098], ["B", 0.2153, 0.3531, 0.5751], ["O", 0.4115, 0.6865, 0.7928], ["O", 0.3178, 0.593, 0.8775], ["La", 0.3243, 0.3575, 0.7295], ["La", 0.3742, 0.9809, 0.7039], ["O", 0.6632, 0.7944, 0.4307], ["O", 0.1259, 0.1255, 0.9842], ["O", 0.9933, 0.4917, 0.4805], ["O", 0.8382, 0.3681, 0.6553], ["La", 0.7705, 0.4933, 0.5042], ["O", 0.2231, 0.2077, 0.4779], ["O", 0.7557, 0.955, 0.9518], ["La", 0.8685, 0.8293, 0.9001], ["O", 0.901, 0.0147, 0.859], ["O", 0.0973, 0.0894, 0.8388], ["O", 0.7884, 0.2802, 0.4767], ["La", 0.4604, 0.466, 0.5618], ["O", 0.9724, 0.7792, 0.9611], ["O", 0.0409, 0.0328, 0.4789], ["La", 0.9129, 0.9105, 0.5467], ["O", 0.7949, 0.5692, 0.6951], ["La", 0.6166, 0.3755, 0.8012], ["B", 0.414, 0.7761, 0.7617], ["B", 0.1177, 0.5861, 0.6449], ["O", 0.7158, 0.7409, 0.7356], ["O", 0.9705, 0.7283, 0.5886], ["B", 0.0887, 0.1763, 0.7117], ["O", 0.5438, 0.5392, 0.4818], ["O", 0.1545, 0.3701, 0.8574], ["O", 0.4241, 0.2032, 0.6866], ["La", 0.0478, 0.8655, 0.6504], ["O", 0.8055, 0.4954, 0.9556], ["O", 0.4057, 0.6916, 0.5651], ["La", 0.1731, 0.6302, 0.8162], ["La", 0.6762, 0.0238, 0.8269], ["O", 0.4931, 0.2937, 0.9506], ["O", 0.8975, 0.1374, 0.5449], ["O", 0.235, 0.9874, 0.6312], ["O", 0.1241, 0.6251, 0.9897], ["O", 0.4655, 0.9548, 0.4765], ["La", 0.6301, 0.3501, 0.6738], ["B", 0.7579, 0.728, 0.7769], ["O", 0.4056, 0.9003, 0.7749], ["La", 0.8289, 0.5654, 0.6127], ["B", 0.8537, 0.5354, 0.7854], ["La", 0.2547, 0.9876, 0.4955], ["O", 0.4927, 0.9213, 0.6446], ["O", 0.741, 0.1645, 0.7148], ["La", 0.937, 0.228, 0.6138], ["O", 0.6268, 0.1231, 0.4515], ["O", 0.6622, 0.1536, 0.62], ["B", 0.2402, 0.9702, 0.5881], ["O", 0.6242, 0.1246, 0.9837], ["O", 0.118, 0.2712, 0.5713], ["La", 0.6833, 0.1452, 0.5392], ["O", 0.9529, 0.2772, 0.9533], ["O", 0.4903, 0.0685, 0.864], ["O", 0.1395, 0.2778, 0.6935], ["O", 0.6976, 0.9253, 0.5483], ["La", 0.2123, 0.7707, 0.9219], ["O", 0.3661, 0.8466, 0.8784], ["O", 0.3305, 0.3436, 0.8112], ["O", 0.2435, 0.4531, 0.955], ["La", 0.4341, 0.1536, 0.6129], ["La", 0.7144, 0.962, 0.6574], ["La", 0.5112, 0.9601, 0.9255], ["B", 0.8561, 0.1479, 0.7337], ["La", 0.4629, 0.7037, 0.6454], ["O", 0.8821, 0.8852, 0.4491], ["La", 0.9473, 0.2577, 0.8291], ["O", 0.9058, 0.909, 0.7004], ["O", 0.6292, 0.6247, 0.9876], ["O", 0.5332, 0.4962, 0.6331], ["La", 0.5757, 0.7673, 0.5228], ["La", 0.0173, 0.2714, 0.5051], ["O", 0.6911, 0.7304, 0.6599], ["B", 0.1512, 0.6751, 0.7143], ["O", 0.5932, 0.1692, 0.7725], ["O", 0.0788, 0.9313, 0.8927], ["O", 0.4573, 0.7534, 0.9519], ["O", 0.1421, 0.0742, 0.7272], ["B", 0.0288, 0.0121, 0.8646], ["O", 0.8016, 0.824, 0.7991], ["O", 0.0604, 0.6416, 0.6817], ["O", 0.3795, 0.38, 0.4526], ["La", 0.5057, 0.6826, 0.8611], ["O", 0.6474, 0.8488, 0.8773], ["O", 0.3326, 0.0213, 0.5633], ["La", 0.7151, 0.3308, 0.9133]]}, "definitions": "The barrier for holes is the channel's valence edge less the insulator's, and that for electrons is the insulator's conduction edge less the channel's. By our own rule, the glass's valence edge passes over one filled level for every 20 anions, which in oxides usually puts it 0.2 to 0.7 eV under the highest, and with nitrogen can put it further. Its conduction edge passes over up to as many empty levels that are spread over fewer than ten atoms.", "run_times": ["r²SCAN and HSE06 on the channel's crystal in our DFT code (8 atoms): 26 s on 16 vCPUs (Intel Xeon).", "melt, quench and vibrations of the glass with PET-MAD, 6 runs (100 atoms): 1,218 to 2,133 s each on 4 vCPUs (AMD EPYC, Intel Xeon).", "r²SCAN relaxation of the glass in our DFT code, 6 runs (100 atoms): 133 to 934 s each on 16 vCPUs (AMD EPYC, Intel Xeon).", "levels of the glass in our DFT code, once with HSE06 and twice with dielectric-dependent PBE0, 6 runs (100 atoms): 219 to 405 s each on 16 vCPUs (AMD EPYC, Intel Xeon).", "melt and quench of the insulator on the channel with PET-MAD, 10 runs (214 atoms): 681 to 6,609 s each on 16 vCPUs (AMD EPYC, Intel Xeon).", "r²SCAN relaxation of the stack in our DFT code, 10 runs (214 atoms): 120 to 670 s each on 16 vCPUs (AMD EPYC, Intel Xeon)."]}